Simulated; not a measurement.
{"property": "core-level binding energies and their shifts (XPS)", "surface": "amorphous InGaZnO₄ with 6.9 OH per nm²", "species": "What this step leaves on the surface.", "step": "Co-reactant's ligand exchange, on amorphous InGaZnO₄ with 6.9 OH per nm²: first Ti(NMe₂)₄ binds at O–H and loses NMe₂ as HNMe₂; and in this step H₂O replaces the grafted group's NMe₂ with OH, releasing HNMe₂", "equation": "O–Ti(NMe₂)₃* + H₂O → O–Ti(NMe₂)₂(OH)* + HNMe₂", "notation": "A star marks what is bound to the surface. The atoms before a grafted atom count the surface's hydrogens that its ligands have taken, and it may be bonded to more. NMe₂ is dimethylamido.", "molecules": ["Ti(NMe₂)₄, tetrakis(dimethylamido)titanium (TDMAT)", "H₂O, water", "HNMe₂, dimethylamine"], "structure_from": "r²SCAN+rVV10 in our DFT code relaxed it, after a search with a learned potential. In that functional the step's energy is -0.64 eV, where a negative one is downhill. That doesn't show that the step occurs, and the product may have lower forms.", "series": ["Core levels after a step on several surfaces: first Ti(NMe₂)₄ binds at X–H and loses NMe₂ as HNMe₂; and in this step H₂O replaces the grafted group's NMe₂ with OH, releasing HNMe₂, changing the surface", "Core levels after a step on amorphous InGaZnO₄ with 6.9 OH per nm²: first M(NMe₂)₄ binds at O–H and loses NMe₂ as HNMe₂; and in this step H₂O replaces the grafted group's NMe₂ with OH, releasing HNMe₂, changing the central atom M", "Core levels after a step on amorphous InGaZnO₄ with 6.9 OH per nm²: first TiL₄ binds at O–H and loses L as HL; and in this step H₂O replaces the grafted group's L with OH, releasing HL, changing the ligand L"], "slab": "The slab was cut from a glass that the learned potential PET-MAD-S 1.6 quenched from the melt, and that r²SCAN+rVV10 relaxed to zero stress. Its lower part is held, and carries three split water molecules. That potential placed the water, and annealed the slab, and r²SCAN+rVV10 then chose among several forms. Here its cell has 56 O, 12 Zn, 12 In, 12 Ga, 26 H, Ti, 4 C and 2 N in all, on 1.16 nm², which makes 0.86 of the added species per nm². This is one patch of 1.2 nm² of one glass, whose sites differ from each other and from other patches'. The clean face is metastable, as a rearranged form of a slab of 105 atoms lies about 0.4 eV lower in r²SCAN+rVV10.", "definition": "A binding energy is the energy that takes one electron out of that atom's core shell, with the other electrons relaxed and the nuclei held, as in the main line of an X-ray photoelectron spectrum (XPS). It counts from the clean face's vacuum level, with the substrate's own lines held where they are on the clean face, as spectra are aligned in practice. A measured spectrum counts from the sample's Fermi level, and so lies several eV lower, so it's the distances between the lines here, the substrate's included, that compare with one. A shift is this line less the other, so that a positive one is a higher binding energy. Its initial-state part is the change in the depth of the shell's Kohn–Sham level without a hole, and its final-state part is the rest, which is negative where the hole is better screened. Satellites, multiplets and vibrations are left out.", "method": "Plane-wave PAW DFT in VASP 6.6.1, in r²SCAN, HSE06 and PBEsol, all on that one structure, with a cutoff of 450 eV, real-space projectors, Gaussian smearing of 0.05 eV, the Γ point, and the Coulomb kernel cut off across the vacuum. The PAW files are O, Zn, In_d, Ga_d, H, Ti_sv, C and N_GW. Each energy is the difference of two self-consistent total energies, with and without the hole (ΔSCF). The hole is spherical and has no spin, and the rest of the core is frozen. The runs have no spin. The electron leaves the slab. Our own classical correction turns the thin slab, with a hole in every cell, into a thick solid with one hole. It treats the hole as a charge in a layered dielectric (after Komsa and Pasquarello, Phys. Rev. Lett. 110, 095505, 2013), whose permittivity is the slab's own answer to a field in r²SCAN. With a hole the bands' fillings are held, with few or no empty bands, so VASP's warnings of too few bands and of their order are expected. The energy is minimised until a step gains under 3 meV, or for at most 16 steps (twice, if those still gain over 30), in PBEsol from the ground state's orbitals, and then in each other functional from the last one's. That aims at the state which grows out of the ground state, though where the hole pulls an empty level down, electrons can drift into it. Charges are Bader's, from critic2, and count the hole's own. They're only a rough guide to a shift, since a hole makes its atom's basin swell, and the border between two atoms of one element moves easily. So a species' gain of Bader electrons overstates what the hole draws from the slab, most of all where its atom is bonded to the surface. A bond here is a distance within about 0.4 Å of the sum of two covalent radii.", "scale": "The calculation gives only differences, so each functional is made to match one measured line of each element, which no shift depends on: Ti 2p3/2 at 453.8 eV from the Fermi level in titanium (as given by the X-Ray Data Booklet), with HSE06 made to match r²SCAN on TiCl4 gas instead; N 1s at 405.52 eV in NH3 gas (as given by Jana and Herbert, 2023); O 1s at 539.9 eV in H2O gas (as given by Ozaki et al., 2016); C 1s at 290.84 eV in CH4 gas (as given by Wang and Chong, 2025); Ga 2p3/2 at 1116.4 eV from the Fermi level in gallium (as given by the X-Ray Data Booklet), with HSE06 made to match r²SCAN on GaMe3 gas instead; In 3d5/2 at 443.9 eV from the Fermi level in indium (as given by the X-Ray Data Booklet), with HSE06 made to match r²SCAN on InMe3 gas instead; Zn 2p3/2 at 1021.8 eV from the Fermi level in zinc (as given by the X-Ray Data Booklet), with HSE06 made to match r²SCAN on ZnMe2 gas instead. ", "known_errors": "Our lab check was on OH, water and small molecules on oxides, half of them on TiO₂. r²SCAN missed 14 measured shifts between two lines of one element in one sample by 0.30 eV on average, or 11% of their mean size (HSE06 by 0.31 eV and PBEsol by 0.29 eV), and by 1.1 at most, and had the right sign in 14 of the 14 of 0.2 eV or more. It missed 4 distances between lines of unlike elements by 0.34 eV on average, or 0.16% (HSE06 by 0.26 eV and PBEsol by 0.53 eV), and by 0.5 at most. That met our own marks. It had no case like this one, with such a species on this sort of substrate, so these values' errors may be larger. A transition metal's own line in a compound is less sure: r²SCAN missed 6 measured shifts of Ti, Cr, Fe and Co between gases by 0.45 eV on average, or 18% (HSE06 by 0.30 eV). The scale of Ti, Ga, In and Zn is set in a metallic crystal, and carries over to other materials less well. On such scales r²SCAN's binding energies of gases were off from measurements by -0.1 to +0.1 eV for Sn, -1.2 to -0.3 eV for Ti, -1.1 to -0.3 eV for Cr, +0.3 to +0.4 eV for Fe and +0.2 to +0.9 eV for Co (at most 0.3%), and no other element was tested. A distance between such a line and another element's has that error too, and shifts between like compounds should be surer. On the molecules by which we chose the PAW files, r²SCAN's shifts differed on average from those of all-electron PySCF, whose whole core relaxes, by 0.09 eV for Ti (3%; 3 molecules; 0.10 eV in the final-state part alone), 0.04 eV for N (1%; 8 molecules; 0.02 eV in the final-state part alone), 0.03 eV for O (2%; 8 molecules; 0.05 eV in the final-state part alone), 0.05 eV for C (1%; 10 molecules; 0.03 eV in the final-state part alone), 0.04 eV for Ga (2%; 4 molecules; 0.29 eV in the final-state part alone), 0.04 eV for In (2%; 3 molecules; 0.08 eV in the final-state part alone) and 0.14 eV for Zn (6%; 3 molecules; 0.29 eV in the final-state part alone). In tests on a few insulators and semiconductors, a line moved by 0.03 eV on average and 0.16 at most with the holes twice as far apart, at the same coverage (21 holes, in PBEsol); by 0.03 eV on average and 0.10 at most with a thicker slab (9 holes, in PBEsol); by 0.01 eV on average and 0.08 at most with a finer k-mesh (15 holes, in PBEsol); by 0.03 eV on average and 0.13 at most with a cutoff of 600 eV and exact projectors (9 holes, in r²SCAN). Between our thin slabs of one compound, the distance of the substrate's own lines from each other varies by up to about 0.4 eV (0.7 in SrTiO₃). No shift of a surface species from a free molecule was checked against measurements, and such a one also has the error of the face's vacuum level. The lines are for this coverage, and include the field of the species in the other cells. In three PBEsol tests outside metals, a quarter of the coverage moved a line by 0.14 to 0.37 eV, or 14 to 27% of the species' change to the vacuum level. A line also depends on its structure: bonds 0.02 Å shorter moved one molecule's Hf 4f by 0.22 eV.", "substrate": {"about": "Its own lines are of a hole on one atom near the clean slab's middle, which is only 5 Å under its outermost atoms, moved by their initial-state shifts to the mean of that element's atoms there.", "binding_energy_eV": {"In 3d5/2": {"r²SCAN": 448.97, "HSE06": 449.05, "PBEsol": 448.82}, "Ga 2p3/2": {"r²SCAN": 1121.72, "HSE06": 1121.84, "PBEsol": 1121.49}, "Zn 2p3/2": {"r²SCAN": 1025.85, "HSE06": 1025.97, "PBEsol": 1025.75}, "O 1s": {"r²SCAN": 534.55, "HSE06": 534.54, "PBEsol": 534.64}}, "standard_deviation_of_those_atoms'_levels_in_r²SCAN_eV": {"In": 0.35, "Ga": 0.36, "Zn": 0.21, "O": 0.43}, "electronic_permittivity_in_the_slab's_middle_in_r²SCAN": 4.0, "change_of_the_vacuum_level_from_the_clean_face's_in_r²SCAN_eV": -0.25}, "lines": [{"line": "Ti 2p3/2", "atom": "Ti1", "which_is": "Ti in C4H13N2OTi, bonded to O and 2 N, and to 2 O of the surface", "atoms_like_it_with_itself": 1, "bond_lengths_ang": {"O": [1.85], "N": [1.88, 2.19], "surface O": [1.93, 1.99]}, "height_over_the_clean_face's_outermost_heavy_atom_ang": 0.6, "binding_energy_eV": {"r²SCAN": 461.48, "HSE06": 461.6, "PBEsol": 461.14}, "shifts": [{"from": "free Ti(NMe2)4's Ti bonded to 4 N", "eV": {"r²SCAN": 0.91, "HSE06": 1.04, "PBEsol": 0.83}, "initial-state_part_in_r²SCAN_eV": 1.56, "final-state_part_in_r²SCAN_eV": -0.65}], "in_r²SCAN": {"bader_charge_without_and_with_the_hole_e": [2.18, 1.95], "species'_gain_of_bader_electrons_with_the_hole": 0.5, "correction_for_the_hole's_images_already_included_eV": 3.07}}, {"line": "N 1s", "atom": "N2", "which_is": "N in C4H13N2OTi, bonded to 2 C and Ti, and to Ga of the surface", "atoms_like_it_with_itself": 1, "bond_lengths_ang": {"C": [1.47, 1.47], "Ti": [2.19], "surface Ga": [1.95]}, "height_over_the_clean_face's_outermost_heavy_atom_ang": 0.7, "binding_energy_eV": {"r²SCAN": 403.24, "HSE06": 403.36, "PBEsol": 403.36}, "shifts": [{"from": "free Ti(NMe2)4's N bonded to 2 C and Ti", "eV": {"r²SCAN": 0.41, "HSE06": 0.47, "PBEsol": 0.36}, "initial-state_part_in_r²SCAN_eV": 1.19, "final-state_part_in_r²SCAN_eV": -0.78}], "in_r²SCAN": {"bader_charge_without_and_with_the_hole_e": [-1.27, -1.2], "species'_gain_of_bader_electrons_with_the_hole": 0.29, "correction_for_the_hole's_images_already_included_eV": 3.04}}, {"line": "O 1s", "atom": "O3", "which_is": "O in C4H13N2OTi, bonded to H and Ti", "atoms_like_it_with_itself": 1, "bond_lengths_ang": {"H": [0.97], "Ti": [1.85]}, "hydrogen_bonds": ["donated to O, 2.16 Å from the H"], "height_over_the_clean_face's_outermost_heavy_atom_ang": 0.7, "binding_energy_eV": {"r²SCAN": 535.45, "HSE06": 535.46, "PBEsol": 535.43}, "shifts": [{"from": "the substrate's own line", "eV": {"r²SCAN": 0.9, "HSE06": 0.93, "PBEsol": 0.79}, "initial-state_part_in_r²SCAN_eV": -0.01, "final-state_part_in_r²SCAN_eV": 0.91}, {"from": "free H2O's O bonded to 2 H", "eV": {"r²SCAN": -4.45, "HSE06": -4.44, "PBEsol": -4.47}, "initial-state_part_in_r²SCAN_eV": -0.85, "final-state_part_in_r²SCAN_eV": -3.6}], "in_r²SCAN": {"bader_charge_without_and_with_the_hole_e": [-1.22, -0.79], "species'_gain_of_bader_electrons_with_the_hole": 0.23, "correction_for_the_hole's_images_already_included_eV": 3.01}}, {"line": "C 1s", "atom": "C4", "which_is": "C in C4H13N2OTi, bonded to 3 H and N", "atoms_like_it_with_itself": 4, "bond_lengths_ang": {"H": [1.09, 1.1, 1.1], "N": [1.45]}, "height_over_the_clean_face's_outermost_heavy_atom_ang": 3.5, "binding_energy_eV": {"r²SCAN": 290.48, "HSE06": 290.55, "PBEsol": 290.42}, "shifts": [{"from": "free Ti(NMe2)4's C bonded to 3 H and N (the mean of 8 such atoms, at 290.83 eV in r²SCAN, which lie from 290.77 to 290.88)", "eV": {"r²SCAN": -0.34, "HSE06": -0.3, "PBEsol": -0.38}, "initial-state_part_in_r²SCAN_eV": 0.37, "final-state_part_in_r²SCAN_eV": -0.71}], "in_r²SCAN": {"bader_charge_without_and_with_the_hole_e": [0.36, -0.74], "species'_gain_of_bader_electrons_with_the_hole": 0.2, "range_of_the_like_atoms'_initial-state_shifts_from_this_one_eV": [-0.2, 0.02], "correction_for_the_hole's_images_already_included_eV": 3.39}}, {"line": "N 1s", "atom": "N5", "which_is": "N in C4H13N2OTi, bonded to 2 C and Ti", "atoms_like_it_with_itself": 1, "bond_lengths_ang": {"C": [1.45, 1.45], "Ti": [1.88]}, "height_over_the_clean_face's_outermost_heavy_atom_ang": 2.4, "binding_energy_eV": {"r²SCAN": 402.69, "HSE06": 402.79, "PBEsol": 402.82}, "shifts": [{"from": "free Ti(NMe2)4's N bonded to 2 C and Ti", "eV": {"r²SCAN": -0.14, "HSE06": -0.11, "PBEsol": -0.18}, "initial-state_part_in_r²SCAN_eV": 0.75, "final-state_part_in_r²SCAN_eV": -0.89}], "in_r²SCAN": {"bader_charge_without_and_with_the_hole_e": [-1.25, -1.18], "species'_gain_of_bader_electrons_with_the_hole": 0.26, "correction_for_the_hole's_images_already_included_eV": 3.19}}, {"line": "O 1s", "atom": "O6", "which_is": "surface O bonded to Zn and Ga, and to Ti of the species", "atoms_like_it_with_itself": 1, "bond_lengths_ang": {"Zn": [1.9], "Ga": [1.98], "species Ti": [1.93]}, "height_over_the_clean_face's_outermost_heavy_atom_ang": -0.5, "binding_energy_eV": {"r²SCAN": 534.61, "HSE06": 534.61, "PBEsol": 534.76}, "shifts": [{"from": "the substrate's own line", "eV": {"r²SCAN": 0.07, "HSE06": 0.07, "PBEsol": 0.11}, "initial-state_part_in_r²SCAN_eV": -0.11, "final-state_part_in_r²SCAN_eV": 0.18}], "in_r²SCAN": {"bader_charge_without_and_with_the_hole_e": [-1.24, -0.78], "correction_for_the_hole's_images_already_included_eV": 2.91}}, {"line": "Ga 2p3/2", "atom": "Ga7", "which_is": "surface Ga bonded to 3 O, and to N of the species", "atoms_like_it_with_itself": 1, "bond_lengths_ang": {"O": [1.83, 1.85, 1.9], "species N": [1.95]}, "height_over_the_clean_face's_outermost_heavy_atom_ang": -1.2, "binding_energy_eV": {"r²SCAN": 1121.99, "HSE06": 1122.12, "PBEsol": 1121.75}, "shifts": [{"from": "the substrate's own line", "eV": {"r²SCAN": 0.27, "HSE06": 0.28, "PBEsol": 0.26}, "initial-state_part_in_r²SCAN_eV": 0.12, "final-state_part_in_r²SCAN_eV": 0.15}], "in_r²SCAN": {"bader_charge_without_and_with_the_hole_e": [1.83, 2.2], "correction_for_the_hole's_images_already_included_eV": 2.85}}, {"line": "O 1s", "atom": "O8", "which_is": "surface O bonded to Ga and In, and to Ti of the species", "atoms_like_it_with_itself": 1, "bond_lengths_ang": {"Ga": [1.92], "In": [2.06], "species Ti": [1.99]}, "height_over_the_clean_face's_outermost_heavy_atom_ang": -0.4, "binding_energy_eV": {"r²SCAN": 534.6, "HSE06": 534.64, "PBEsol": 534.7}, "shifts": [{"from": "the substrate's own line", "eV": {"r²SCAN": 0.06, "HSE06": 0.11, "PBEsol": 0.05}, "initial-state_part_in_r²SCAN_eV": -0.11, "final-state_part_in_r²SCAN_eV": 0.17}], "in_r²SCAN": {"bader_charge_without_and_with_the_hole_e": [-1.25, -0.78], "correction_for_the_hole's_images_already_included_eV": 2.89}}], "agreement_of_the_functionals": {"shifts_whose_sign_they_agree_on": 7, "shifts_whose_sign_they_disagree_on": 0, "other_shifts_within_0.1_eV_of_zero_in_one_or_more": 2, "their_mean_span": "0.08 eV, or 10% of the shifts' mean size"}, "clean_face's_top_atoms'_binding_energies_in_r²SCAN_eV": ["O bonded to H, Ga and In, 2.7 Å deep: 535.99", "O bonded to H, Ga and In, 0.3 Å deep: 537.20", "Ga bonded to 4 O, 2.0 Å deep: 1121.90", "Ga bonded to 4 O, 2.5 Å deep: 1122.23", "O bonded to H and Ga, 0.0 Å deep: 536.09", "O bonded to H and Ga, 0.4 Å deep: 536.46", "O bonded to H and 2 Zn, 1.8 Å deep: 536.45", "O bonded to H, In and Zn, 0.5 Å deep: 535.83", "Ga bonded to 5 O, 1.8 Å deep: 1122.26"], "structure": {"about": "In Å, with z along the outward normal. The atoms with lines are numbered, and the rest of the species and the slab's nearest atoms follow.", "cell_ang": [[10.829, 0.0, 0.0], [0.318, 10.751, 0.0], [0.0, 0.0, 26.0]], "atoms": ["Ti1 0.00 0.00 0.00", "N2 -2.01 0.88 0.09", "O3 -0.80 -1.67 0.04", "C4 0.37 -0.53 2.88", "N5 0.58 0.35 1.75", "O6 0.43 1.52 -1.11", "Ga7 -2.32 1.09 -1.82", "O8 1.49 -0.78 -1.07", "C -3.05 0.02 0.69", "C -1.98 2.16 0.81", "H -3.14 -0.91 0.13", "H -4.01 0.54 0.69", "H -2.77 -0.22 1.72", "H -1.13 2.76 0.50", "H -2.90 2.74 0.64", "H -1.88 1.97 1.88", "C 1.34 1.53 2.09", "H -0.21 -1.41 2.58", "H 1.32 -0.87 3.30", "H -0.18 -0.01 3.68", "H 2.33 1.26 2.48", "H 1.48 2.16 1.21", "H 0.83 2.12 2.86", "H -0.56 -2.32 -0.63", "O -4.03 0.53 -2.14", "O -1.88 2.77 -2.43", "Zn -0.01 3.23 -1.84", "O -1.02 -0.08 -2.57", "Ga 0.96 0.29 -2.57", "In 2.24 -2.44 -2.03", "O -0.36 -2.97 -2.68", "H -1.24 -5.82 -0.12", "H -4.31 0.79 -3.03", "O -0.55 -5.84 -0.79", "O 1.72 -0.98 -3.77", "O -4.29 4.33 -1.18", "Ga -1.67 -1.71 -3.14", "O 2.00 1.59 -3.45", "H 2.51 2.25 -2.94", "H 4.47 -1.02 -1.33", "H 1.44 -4.58 -0.51", "Zn -0.84 -4.80 -2.43", "O 4.37 -1.80 -1.88", "O -2.88 0.67 -4.94", "Ga -3.14 4.14 -2.56", "H -4.39 5.25 -0.92", "O 2.14 -4.36 -1.13", "O -3.45 -2.20 -3.14"]}, "run_times": ["the ground state of a slab in VASP, in PBEsol and then r²SCAN and then HSE06, with its answer to a field (125 atoms): 2,835 s on 16 vCPUs (AMD EPYC).", "a core hole of a slab in VASP, in PBEsol and then r²SCAN and then HSE06, 8 runs (125 atoms): 946 to 2,155 s each on 16 vCPUs (AMD EPYC, Intel Xeon)."]}